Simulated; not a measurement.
{"title": "Later ligand exchange, on hydroxylated monoclinic HfO₂(001), with 7.6 bridging OH per nm²: first SiCl₄ binds at O–H and loses Cl as HCl; then the grafted group loses Cl as HCl to another O–H; and in this step the grafted group loses Cl as HCl to another O–H", "sort": "later ligand exchange", "process": "Steps of this sort occur in a precursor's half-cycle of atomic layer deposition. These molecules and this surface are one of many combinations that were calculated for comparison, and need not be a working process.", "equation": "O–H* + (O)₂SiCl₂* → (O)₃SiCl* + HCl", "notation": "A star marks what is bound to the surface. The atoms before a grafted atom count the surface's hydrogens that its ligands have taken, and it may be bonded to more.", "surface": "hydroxylated monoclinic HfO₂(001), with 7.6 bridging OH per nm², carrying the product of O–H* + SiCl₄ → O–SiCl₃* + HCl, and then of O–H* + O–SiCl₃* → (O)₂SiCl₂* + HCl. Its Si atom is bonded to three O of the face's own", "molecules": ["SiCl₄, silicon tetrachloride", "HCl, hydrogen chloride"], "series": [{"series": "on several surfaces: first SiCl₄ binds at X–H and loses Cl as HCl; then the grafted group loses Cl as HCl to another X–H; and in this step the grafted group loses Cl as HCl to another X–H", "what_changes": "the surface", "here": "hydroxylated monoclinic HfO₂(001), with 7.6 bridging OH per nm²"}, {"series": "on hydroxylated monoclinic HfO₂(001), with 7.6 bridging OH per nm²: first MCl₄ binds at O–H and loses Cl as HCl; then the grafted group loses Cl as HCl to another O–H; and in this step the grafted group loses Cl as HCl to another O–H", "what_changes": "the central atom M", "here": "Si"}, {"series": "on hydroxylated monoclinic HfO₂(001), with 7.6 bridging OH per nm²: first a precursor of Si binds at O–H and loses Cl as HCl; then the grafted group loses Cl as HCl to another O–H; and in this step the grafted group loses Cl as HCl to another O–H", "what_changes": "the rest of the precursor", "here": "SiCl₄"}, {"series": "on hydroxylated monoclinic HfO₂(001), with 7.6 bridging OH per nm²: SiCl₄ loses one Cl after another, the first as it arrives from the gas", "what_changes": "the number of ligands already lost", "here": 2}], "method": {"slab": "The slab was cut from the bulk crystal, with 4 trilayers, of which the lowest is held. Water was split on it, at places that were sought with the learned potential PET-MAD and ranked in r²SCAN+rVV10. Its back has the same ending, which is held too. The cell has r²SCAN+rVV10's own lattice constants. For this record DFT relaxed all but the 36 held atoms of the slab's 121 (Hf₃₂SiH₁₄O₇₂Cl₂), in a periodic cell of 10.18 by 10.37 Å at 90° (1.06 nm²) that is 27.5 Å high. Any DFT that went into making the slab beforehand, as for its lattice constants, was done in our DFT code, another plane-wave PAW code.", "dft": "Plane-wave PAW DFT in VASP 6.6.1, with a cutoff of 500 eV, the Γ point alone, Gaussian smearing of 0.01 eV and a dipole correction. Each gas is one molecule in a box, at the same cutoff. The PAW datasets are VASP's Cl_h, H_GW, Hf_sv_GW, O_GW_new and Si, whose projectors are applied in real space on slabs. Structures were converged on r²SCAN+rVV10's own forces, to 0.03 eV/Å unless a doubt says otherwise, by our optimiser, in which a learned potential only chooses the next point. Each energy is then a single point from a fresh start, with its total moment held at a whole number. Where a closed shell on a slab had orbitals that polarise easily, or a narrow gap, a start with opposed moments was tried too, and a triplet if that won, if the gap was narrow or, in r²SCAN+rVV10, if one atom had filled and empty levels close together. A molecule with a small gap was tried at other total moments. Other methods began from r²SCAN+rVV10's moments, and on a slab kept an open shell's total. The lowest state is given, and that search can miss a lower one. The values in HSE06-D3(BJ), rev-vdW-DF2 and RPBE are such single points on r²SCAN+rVV10's structures, and not those methods' own minima or saddles. RPBE has no dispersion term, so can put a state that dispersion binds, as it does a large adsorbed molecule, far too high. Short launches in RPBE start each run, seed its spins, and print the charges of r²SCAN+rVV10's orbitals, which they then hold still. Their energies and forces, of which VASP can warn, aren't used.", "search": "Paths were searched with the potential PET-MAD (PET-MAD-S 1.6, learned from r²SCAN without spin), with D3(BJ) added. From 26 choices of reacting atoms it relaxed 194 poses with the bonds half made, tried to climb from 36 of them to saddles, and drove the bonds from 20 other starts, and found 20 paths, repeats included. The choices were of these sorts: at an OH bonded to two Hf, with that group's own hydrogen; at an OH bonded to two Hf, with the proton of a neighbour, an OH bonded to two Hf; at an O atom bonded to three Hf, with the proton of a neighbour, an OH bonded to two Hf; at an O atom bonded to two Hf, with the proton of a neighbour, an OH bonded to two Hf; with the proton of an OH bonded to two Hf, the Si keeping the bonds that it has. A second learned potential made 163 further searches for saddles. The path that is given began as the second potential's proposal. 8 of the lowest paths were then tried in DFT. The record gives one that runs downhill from the gas if there is one, and otherwise the lowest, preferring those without side reactions. Each saddle has a negative curvature in DFT, and was followed down on both sides. A lower path, or another reaction altogether, may exist.", "zero_point_terms": "They are harmonic, from the vibrations of 12 atoms at and around the reacting bonds, with all the others held. Each is for r²SCAN+rVV10's own states, and needn't suit a method whose value is between others. DFT's are from central differences of 0.03 Å, which soften the turning of an X–H, so that a free H₂'s or HF's reads up to about 200i cm⁻¹. "}, "known_errors": ["This sort of step missed our check against measurements. Against 4 measured apparent activation energies, of silanes with silica's OH and of water with Al–CH₃, with zero-point terms added, r²SCAN+rVV10 was off by 0.27 eV on average (31% of their mean size), and too low in 2. On the same structures the error was 0.26 eV (30%) in HSE06-D3(BJ), 0.28 eV (33%) in rev-vdW-DF2, 0.48 eV (56%) in RPBE. Of 5 differences over 0.3 eV between those cases, r²SCAN+rVV10 had the right sign in 3, and was off by 0.45 eV (55%) on average. One reference was measured in supercritical CO₂, and one is our slope through two measured rates. No barrier of a metal precursor, or on a nitride, was checked. As a rough test of energies, one molecule's ligand exchanges in r²SCAN+rVV10 released this share of a whole cycle's measured heat, which includes the film's condensation: 72% for Al₂O₃. These checks, and any counts of repeated searches, are from calculations in our DFT code, another code. On our DFT code's structures for 81 cases, VASP's barriers and energies differed from that code's by a mean 0.016 eV in r²SCAN+rVV10 (1.4% of their mean size), by 0.009 eV or less in HSE06-D3(BJ) and RPBE (under 1%), and by 0.031 eV in rev-vdW-DF2 (3%). In the 38 quickest of 64 cases that were repeated whole, r²SCAN+rVV10's values differed by a median 0.013 eV (1%). But three of those searches ended with another path or site, and had values up to fourfold, or 1.5 eV, apart.", "In 97 random steps of this kind, searched with one potential, a second search with twice the tries found a path more than 0.1 eV lower, or one with no barrier, in 16, where barriers averaged 0.9 eV. Three slower ones hadn't ended, and neither search can find a mechanism that wasn't among its routes.", "In our DFT code, a finer k-mesh moved barriers and reaction energies by under 0.01 eV on average (under 1%), and by 0.17 eV at most.", "Energies are electronic ones, extrapolated to no smearing, with no zero-point, thermal or entropy terms and no spin–orbit coupling. They hold for this slab and coverage, and the slab's size wasn't varied for this case."], "doubts": ["Some of these results are doubtful; see the notes after them."], "reacting_bonds": {"site_and_mechanism": "with the proton of an OH bonded to two Hf, the Si keeping the bonds that it has", "bonds_to_form": ["H117–Cl121"], "bonds_to_break": ["O112–H117", "Si119–Cl121"], "bonds_free_to_break_or_stay": ["Hf99–Cl121"]}, "outcome": "One saddle was found on the path. After that the atoms had to be dragged into the product's bonding, and fell out of it when they were let go, so the path's end is no minimum. The path's end lies 0.29 eV above the saddle, so the whole step needs more than its barrier. The path's largest rise is from intermediate 1 to the products apart.", "values": [{"quantity": "barrier, for a part of the step", "definition": "The energy of the saddle less that of the surface before the step.", "eV": {"r²SCAN+rVV10": 1.42, "HSE06-D3(BJ)": 1.39, "rev-vdW-DF2": 1.33, "RPBE": 0.88}, "agreement": "The slab's 3 methods with dispersion span 0.09 eV, or 6% of r²SCAN+rVV10's value.", "zero_point_term_to_add_eV": {"r²SCAN+rVV10": -0.1}}, {"quantity": "largest rise", "definition": "Each method's own largest rise from one state to a later one, between the reactants and the products, among the states that it calculated. In r²SCAN+rVV10 it's from intermediate 1 to the products apart.", "eV": {"r²SCAN+rVV10": 2.26, "HSE06-D3(BJ)": 2.27, "rev-vdW-DF2": 2.0, "RPBE": 1.32}, "agreement": "The slab's 3 methods with dispersion span 0.27 eV, or 12% of r²SCAN+rVV10's value.", "zero_point_term_to_add_eV": {"r²SCAN+rVV10": -0.14}}, {"quantity": "reaction energy", "definition": "The energy of the products apart less that of the surface before the step. It's negative where the step releases energy. The surface after was relaxed from this path's end, and may not be in its lowest form.", "eV": {"r²SCAN+rVV10": 2.01, "HSE06-D3(BJ)": 2.01, "rev-vdW-DF2": 1.86, "RPBE": 1.08}, "agreement": "The slab's 3 methods with dispersion agree on the sign, and span 0.15 eV, or 7% of r²SCAN+rVV10's value. RPBE, without dispersion, has the same sign as r²SCAN+rVV10.", "zero_point_term_to_add_eV": {"r²SCAN+rVV10": -0.13}}, {"quantity": "reaction energy to the lowest product found", "definition": "The same equation's energy, to the lowest product of a separate search over sites and conformers, which a learned potential proposed and DFT relaxed. No path to that product was calculated. This case's series take this value. Its route or site, before it relaxed: at an OH bonded to two Hf, with the proton of a neighbour, an OH bonded to two Hf. In it Hf99 is bonded to O106, O90, O88, O101, O81 and O114; O104 is bonded to Hf100 and Hf96; O114 is bonded to H118, Si119 and Hf99; Si119 is bonded to O105, O101, O115, O114 and Cl120.", "eV": {"r²SCAN+rVV10": 1.72, "HSE06-D3(BJ)": 1.67, "rev-vdW-DF2": 1.49, "RPBE": 0.54}, "agreement": "The slab's 3 methods with dispersion agree on the sign, and span 0.23 eV, or 13% of r²SCAN+rVV10's value. RPBE, without dispersion, has the same sign as r²SCAN+rVV10."}], "notes": ["Where two minima follow each other on the path, the saddle between them wasn't located. They can differ in conformation or in bonding.", "No rate is given, since the barrier or the vibrations that were calculated don't support one.", "HSE06-D3(BJ)'s exact exchange is on VASP's coarser grid (PRECFOCK = Fast). "], "states": {"about": "All of these are r²SCAN+rVV10's, unless a key names another method. An atom's number is its place in the cell, and a bonded neighbour is any atom within about 1.3 times the sum of the covalent radii, which at a saddle can be a mere contact. Energies count from the surface before the step, with any arriving gas far away. An imaginary wavenumber is from DFT's curvature along a direction that the optimiser's model gave, so its size is roughly a lower limit. Stiff vibrations are the harmonic ones above 1300 cm⁻¹, of the atoms around the reacting bonds alone. A slab's gap and edges are those of the whole thin slab at its k-points, surface states and underside included, so they aren't the material's own. Where a molecule has no bound empty level, its LUMO is a state of its box. The dipole is the whole cell's, and is positive where its positive end is on top. Bader's charges are from VASP's smooth valence density, in basins that critic2 found, and in tests lay up to 0.23 e from those of our DFT code (about 6% of Si's, and 10% of H's). ", "in_order": [{"state": "the surface before the step", "is": "a minimum", "energy_eV": 0.0, "lengths_Å": {"H117–Cl121": 4.01, "O112–H117": 0.96, "Si119–Cl121": 2.45, "Hf99–Cl121": 2.63}, "stiff_vibrations_per_cm": [3839], "bonded_neighbours_Å": {"Hf99": "O106 1.98, O90 2.09, O88 2.13, O114 2.13, O101 2.20, O81 2.28, Cl121 2.63", "O112": "H117 0.96, Hf93 2.14, Hf97 2.15", "H117": "O112 0.96", "Si119": "O101 1.66, O105 1.67, O115 1.70, Cl120 2.05, Cl121 2.45, Hf100 2.90", "Cl121": "Si119 2.45, Hf99 2.63"}, "bader_charges_e": {"Hf99": 2.63, "O112": -1.32, "H117": 0.66, "Si119": 3.1, "Cl121": -0.72}, "gap_eV": {"r²SCAN+rVV10": 4.53, "HSE06-D3(BJ)": 5.59}, "band_edges_from_the_vacuum_eV": {"r²SCAN+rVV10": {"highest_filled": -7.44, "lowest_empty": -2.91}, "HSE06-D3(BJ)": {"highest_filled": -8.12, "lowest_empty": -2.53}}, "dipole_e_Å": -0.34}, {"state": "the path's start", "is": "a minimum", "energy_eV": 0.0, "lengths_Å": {"H117–Cl121": 4.01, "O112–H117": 0.96, "Si119–Cl121": 2.45, "Hf99–Cl121": 2.64}}, {"state": "the saddle", "is": "a saddle", "energy_eV": 1.42, "lengths_Å": {"H117–Cl121": 1.41, "O112–H117": 1.4, "Si119–Cl121": 4.2, "Hf99–Cl121": 6.32}, "angles_deg": {"O112–H117–Cl121": 178, "Si119–Cl121–H117": 71, "Hf99–Cl121–H117": 64}, "stiff_vibrations_per_cm": [1447], "bonded_neighbours_Å": {"Hf99": "O106 1.95, O90 2.06, O88 2.07, O114 2.13, O101 2.15, O81 2.19", "O112": "Hf93 2.01, Hf97 2.02", "H117": "Cl121 1.41", "Si119": "O115 1.63, O101 1.63, O105 1.64, Cl120 2.00, Hf100 2.83", "Cl121": "H117 1.41"}, "bader_charges_e": {"Hf99": 2.61, "O112": -1.23, "H117": 0.48, "Si119": 3.14, "Cl121": -0.59}, "gap_eV": {"r²SCAN+rVV10": 3.62, "HSE06-D3(BJ)": 4.66}, "dipole_e_Å": -0.74}, {"state": "intermediate 1", "is": "a minimum", "energy_eV": -0.24, "lengths_Å": {"H117–Cl121": 2.37, "O112–H117": 0.97, "Si119–Cl121": 3.47, "Hf99–Cl121": 4.89}, "stiff_vibrations_per_cm": [3579], "bonded_neighbours_Å": {"Hf99": "O106 1.93, O88 2.07, O90 2.08, O101 2.12, O114 2.14, O81 2.19", "O112": "H117 0.97, Hf93 2.14, Hf97 2.15", "H117": "O112 0.97", "Si119": "O115 1.62, O105 1.62, O101 1.62, Cl120 2.01, Hf100 2.86", "Cl121": "Hf100 2.52"}, "bader_charges_e": {"Hf99": 2.61, "O112": -1.32, "H117": 0.66, "Si119": 3.14, "Cl121": -0.7}, "gap_eV": {"r²SCAN+rVV10": 4.35, "HSE06-D3(BJ)": 5.37}, "dipole_e_Å": -0.37, "other_bonds_since_the_reactants": "Hf100–Cl121 formed"}, {"state": "the path's end", "is": "no minimum, but the point to which the atoms were dragged", "energy_eV": 1.71, "lengths_Å": {"H117–Cl121": 1.28, "O112–H117": 2.97, "Si119–Cl121": 4.2, "Hf99–Cl121": 6.01}}, {"state": "the surface after the step", "is": "a minimum", "bonded_neighbours_Å": {"Hf99": "O106 1.95, O90 2.06, O88 2.07, O114 2.14, O101 2.15, O81 2.19", "O112": "Hf93 1.96, Hf97 1.98", "Si119": "O101 1.62, O115 1.62, O105 1.63, Cl120 2.01, Hf100 2.82"}, "bader_charges_e": {"Hf99": 2.61, "O112": -1.2, "Si119": 3.14}, "gap_eV": {"r²SCAN+rVV10": 4.36, "HSE06-D3(BJ)": 5.47}, "band_edges_from_the_vacuum_eV": {"r²SCAN+rVV10": {"highest_filled": -6.99, "lowest_empty": -2.63}, "HSE06-D3(BJ)": {"highest_filled": -7.72, "lowest_empty": -2.25}}, "dipole_e_Å": -0.19}, {"state": "the leaving gas", "is": "a molecule of HCl", "lengths_Å": {"H117–Cl121": 1.28}, "stiff_vibrations_per_cm": [2973], "bonded_neighbours_Å": {"H117": "Cl121 1.28", "Cl121": "H117 1.28"}, "bader_charges_e": {"H117": 0.3, "Cl121": -0.3}, "homo_lumo_gap_eV": {"r²SCAN+rVV10": 7.8, "HSE06-D3(BJ)": 8.31}}]}, "structures": {"about": "Positions in Å of the reacting groups and the atoms that hold them, with the vacuum along +z. The slab is periodic in its plane, so two bonded atoms may be printed a cell apart. The minima and saddles are r²SCAN+rVV10's.", "the path's start": "O81 2.70 6.48 14.18; O88 3.19 3.97 14.49; O90 5.01 6.88 15.17; Hf93 6.70 7.96 15.47; Hf97 8.85 10.58 15.76; Hf99 3.70 5.44 15.94; Hf100 8.88 5.34 15.70; O101 5.50 4.28 16.48; O105 7.34 6.36 16.81; O106 2.13 6.40 16.65; O112 8.06 8.90 16.84; O114 2.82 3.82 17.02; O115 7.84 4.00 16.90; H117 8.02 8.73 17.79; Si119 6.60 5.02 17.47; Cl120 6.83 4.60 19.47; Cl121 4.74 6.45 18.14", "the saddle": "O81 2.69 6.46 14.16; O88 3.16 3.95 14.43; O90 4.98 6.92 15.26; Hf93 6.74 8.03 15.49; Hf97 8.80 10.52 15.81; Hf99 3.69 5.40 15.80; Hf100 8.89 5.38 15.73; O101 5.48 4.40 16.45; O105 7.30 6.38 16.78; O106 2.33 6.47 16.70; O112 7.98 8.95 16.78; O114 2.84 3.85 16.97; O115 7.85 4.00 17.03; H117 7.90 8.70 18.16; Si119 6.64 5.02 17.41; Cl120 6.03 5.20 19.30; Cl121 7.79 8.45 19.53", "the surface after the step": "O81 2.69 6.47 14.16; O88 3.16 3.95 14.43; O90 4.98 6.92 15.27; Hf93 6.76 8.05 15.51; Hf97 8.78 0.12 15.83; Hf99 3.69 5.40 15.79; Hf100 8.90 5.38 15.72; O101 5.47 4.40 16.48; O105 7.32 6.38 16.78; O106 2.33 6.47 16.70; O112 7.94 8.97 16.78; O114 2.84 3.84 16.98; O115 7.86 4.00 17.03; Si119 6.66 5.02 17.40; Cl120 6.09 5.25 19.32"}, "notes_on_the_results": {"doubts": ["At the saddle none of the step's own bonds is clearly forming or breaking: each is either well beyond a bond's length or little changed by the unstable mode, in which Cl121 moves most. So it's either a very loose saddle or that of another motion on the way, such as a group's turning. Values that rest on it are this path's, and a better path may lie lower."]}, "run_times": ["search for the lowest product with the learned potential PET-MAD and D3(BJ), 3 runs (121 to 125 atoms): 499 to 599 s each on 16 vCPUs (AMD EPYC).", "first guesses at the step's saddles with the learned potential PET-MAD and D3(BJ), 3 runs (121 to 125 atoms): 586 to 657 s each on 16 vCPUs (AMD EPYC, Intel Xeon).", "relaxations with a learned potential, and not DFT, 3 runs (119 to 123 atoms): 19 to 43 s each on one shared H100.", "checks of the proposed structures with the learned potential PET-MAD and D3(BJ), 4 runs (121 to 125 atoms): 35 to 384 s each on 8 vCPUs (AMD EPYC, Intel Xeon).", "r²SCAN+rVV10 relaxation in VASP, with the learned potential PET-MAD choosing the steps, 11 runs (119 to 123 atoms): 344 to 1,581 s each on 32 vCPUs (AMD EPYC, Intel Xeon).", "r²SCAN+rVV10 single point in VASP, after a rough start in RPBE, 15 runs (119 to 123 atoms): 259 to 2,421 s each on 32 vCPUs (AMD EPYC, Intel Xeon).", "r²SCAN+rVV10 relaxation of a molecule in VASP, with the learned potential PET-MAD choosing the steps, 2 runs (2 to 5 atoms): 61 to 163 s each on 8 vCPUs (AMD EPYC, Intel Xeon).", "r²SCAN+rVV10 single point of a molecule in VASP, after a rough start in RPBE, 2 runs (2 to 5 atoms): 80 to 91 s each on 8 vCPUs (AMD EPYC, Intel Xeon).", "relaxations with the learned potential PET-MAD and D3(BJ), 2 runs (121 to 123 atoms): 66 to 164 s each on 16 vCPUs (Intel Xeon).", "search for the step's paths with the learned potential PET-MAD and D3(BJ) (121 atoms): 10,475 s on 16 vCPUs (AMD EPYC).", "searches for saddles and their ends with a learned potential, and not DFT, 3 runs (121 atoms): 17 to 184 s each on one shared H100.", "turning groups about their bonds, with no energies: 3 s on 4 vCPUs (AMD EPYC).", "r²SCAN+rVV10 search for saddles and their ends in VASP, with the learned potential PET-MAD choosing the steps (121 atoms): 20,385 s on 32 vCPUs (AMD EPYC).", "rev-vdW-DF2 single point in VASP, after a rough start in RPBE, 5 runs (119 to 121 atoms): 223 to 372 s each on 16 vCPUs (AMD EPYC, Intel Xeon).", "RPBE single point in VASP, after a rough start in RPBE, 5 runs (119 to 121 atoms): 143 to 222 s each on 16 vCPUs (AMD EPYC, Intel Xeon).", "HSE06-D3(BJ) single point in VASP, after a rough start in RPBE, 5 runs (119 to 121 atoms): 730 to 989 s each on 32 vCPUs (AMD EPYC, Intel Xeon).", "rev-vdW-DF2 single point of a molecule in VASP, after a rough start in RPBE (2 atoms): 40 s on 8 vCPUs (Intel Xeon).", "RPBE single point of a molecule in VASP, after a rough start in RPBE (2 atoms): 23 s on 8 vCPUs (Intel Xeon).", "HSE06-D3(BJ) single point of a molecule in VASP, after a rough start in RPBE (2 atoms): 30 s on 8 vCPUs (Intel Xeon).", "r²SCAN+rVV10 force constants by finite differences in VASP, 4 runs (119 to 121 atoms): 6,618 to 8,246 s each on 32 vCPUs (AMD EPYC, Intel Xeon).", "r²SCAN+rVV10 force constants by finite differences in VASP (2 atoms): 344 s on 8 vCPUs (Intel Xeon)."]}